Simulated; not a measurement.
{"formula": "WO(PO4)", "space_group": "Fddd", "property": "magnetic ground state among collinear orders", "method": {"name": "r²SCAN+U (U = 3 eV on W)", "program": "dft", "known_error": "On oxides and halides with a U in our tests, it told rightly whether a magnet has a net moment or is an antiferromagnet in 158 of 184, missed measured ordered moments by 0.3 μB on average, and gave an order to 10 of 11 that really have none. Its competing phases and elements may have used any of our builds. Put on one zero, their energies agreed within 0.13 meV per atom in nine of ten, but about one magnetic run in fifty ended in another state."}, "notes": ["The moments are spins alone, and a site's is that within a sphere whose radius is about 0.4 of its atom's shortest bond. That holds only a third to three quarters of a 4d or 5d ion's spin.", "A label such as O1 counts that element's sites, in the structure's order.", "The values with spin–orbit coupling rest on a further run, with no atom moved and the spins started along c. All the others leave it out.", "The gap in r²SCAN+U may be too narrow, but a U on Mo or W can also open a gap in a crystal that is really a metal.", "The magnetic orders were compared without spin–orbit coupling, which is strong on W, and can change which is lowest.", "A U can give moments to a compound with one d electron that really has none, as it does the metal SrVO₃, and VO₂, whose ions really pair."], "caution": "Some of these results are doubtful; see the notes after them.", "values": {"magnetic_order": "antiferromagnetic", "kind_of_order_is_decided_in_this_method": true, "net_moment_μB_per_formula_unit": 0.0, "site_moments_μB": {"W": [0.44, -0.44], "O1": [0.04, -0.04]}, "with_spin_orbit": {"sizes_of_spin_moments_μB": {"W": 0.42}}, "without_it_on_the_same_k_points": {"sizes_of_spin_moments_μB": {"W": 0.44}}, "list_of_orders": [{"order": "the ground state's order (spins opposed in none of the W–W pairs at 3.49 Å, all at 4.47 Å and all at 5.08 Å)", "energy_meV_per_magnetic_atom": -5.2}, {"order": "spins opposed in half of the W–W pairs at 3.49 Å, all at 4.47 Å and half at 5.08 Å", "energy_meV_per_magnetic_atom": -3.0}, {"order": "spins opposed in none of the W–W pairs at 3.49 Å, half at 4.47 Å and half at 5.08 Å", "energy_meV_per_magnetic_atom": -2.6}, {"order": "spins opposed in all of the W–W pairs at 3.49 Å, all at 4.47 Å and none at 5.08 Å", "energy_meV_per_magnetic_atom": -1.7}, {"order": "parallel spins", "energy_meV_per_magnetic_atom": 0}]}, "structure": {"origin_choice": 2, "cell": {"a": 7.141, "b": 12.018, "c": 16.408}, "sites": [["W", "16c", 0, 0, 0], ["P", "16g", 0.125, 0.125, 0.4112], ["O", "16g", 0.125, 0.125, 0.0419], ["O", "32h", 0.0469, 0.3574, 0.0348], ["O", "32h", 0.1084, 0.022, 0.3549]], "relaxed_in": "r²SCAN+U (U = 3 eV on W)", "starting_structure": "a calculated one from the Alexandria database"}, "ground_state": {"method": "r²SCAN+U", "program": "dft", "energy_above_hull_meV_per_atom": 77}, "notes_on_the_results": {"notes": ["By their coarse meshes of k-points, the list's energies can be several meV off.", "The crystal lies 77 meV per atom above another structure of this formula, one from the Materials Project in space group P2_12_12_1.", "Spins are parallel out to 3.49 Å, and opposed in all of the W–W pairs at 4.47 Å and in all at 5.08 Å. The spins form alternating (001) layers, 4.1 Å apart.", "This is the lowest state found from 13 collinear starts. The list's distances and energies, per W, are from rougher runs with fewer k-points, on the structure relaxed from parallel spins. With the full k-points, and relaxed only where that promised a gain, this state lies 5.2 meV per W below parallel spins. Relaxing this order promised next to no gain, so its structure is the one to which the parallel start relaxed. The list leaves out further states, from −0.4 up.", "The electrons with a U may settle in several states, and this is the lowest that a search found in this cell.", "A U works against bonds between atoms of Mo or W, and favours moments in their place: in our tests with r²SCAN, it removed the pairs of MoO₂'s measured structure, and took the real La₂Mo₂O₇ from 9 to 67 meV per atom above the hull. Here such atoms have moments and lie near enough to bond, so those moments, the structure and any gap may be false, and the crystal may seem more stable than it is."]}}